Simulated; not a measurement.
{"material": "amorphous Zn₅₁In₂₂Ga₁₈W₉ oxide", "family": "amorphous oxide semiconductors", "design": {"base": "Zn", "second": "In", "second_percent": 22, "third": "Ga", "third_percent": 18, "fourth": "W", "fourth_percent": 9}, "nominal_atomic_percent": {"Ga": 7.56, "In": 9.24, "O": 57.98, "W": 3.78, "Zn": 21.43}, "method": "One cell of this glass, which learned potentials quenched from the melt and DFT then relaxed. One cell's values scatter about the glass's. Springs kept the hot anions from pairing. So fast a quench leaves more disorder than a real glass has, and the composition may really crystallise or unmix. VASP then calculated the cells in r²SCAN+rVV10 at one k-point, without spin. A cell counts as relaxed if no force is over 0.15 eV/Å. A learned potential proposes how the ions follow a strain or a field, and directions in which it slides are pinned. That can leave one cell's modulus a fifth too high. The moduli are Voigt's averages, an upper bound. Neighbours are counted within 1.32 times the cation's usual distance to its three nearest anions, and their means are over the cations. The mean bond length averages each kind of bond's median. The formation energy is from the elements' crystals and molecules, whose runs had their own cutoff and k-meshes, with no correction. The electrons' responses are plain r²SCAN's. The spectrum is of independent electrons on a finer mesh, with the empty bands raised by HSE06's shift. Tauc's line is fitted where α is 30,000 to 200,000 per cm, and no gap is given where it ends well below the cells' lowest transitions. The index is at 633 nm, from ε∞ in a finite field, with that spectrum's dispersion.", "check_against_measurements": {"summary": "Against measurements on dense films and bulk glasses of oxides and oxynitrides, this method's mean error, and its root-mean-square error in a change, were: density 1% low and 5% (45 cases); Young's modulus 18% low and 21% (29 cases); index 1% high and 3% (34 cases); dielectric constant κ 3% low and 37% (76 cases); Tauc gap 13% low and 23% (31 cases, and 1 with no value). Over amorphous materials of all sorts, they were 1% high and 2% for 50 bond lengths, and 1% high and 13% for 53 coordination numbers. No formation energy or thermal conductivity was compared.", "properties": {"density": {"bar": "met", "least_change_taken_as_resolved": "12%"}, "Young's modulus": {"bar": "missed, with an error in a change of 21% (23% among films), against a bar of 11% and 64% for predicting no change", "least_change_taken_as_resolved": "26%"}, "refractive index": {"bar": "missed, with an error in a change of 4.1% among films, against a bar of 3.5% and 19% for predicting no change", "least_change_taken_as_resolved": "7%"}, "dielectric constant κ": {"bar": "missed, with an error in a change of 37% (45% among films), against a bar of 15% and 90% for predicting no change", "least_change_taken_as_resolved": "57%"}, "mean bond length": {"bar": "missed, with an error in a change of 2.7% among films, against a bar of 2% and 22% for predicting no change", "least_change_taken_as_resolved": "4%"}, "mean coordination number": {"bar": "missed, with an error in a change of 13% (15% among films), against a bar of 10% and 69% for predicting no change", "least_change_taken_as_resolved": "17%"}}}, "atoms_in_the_cell": {"Ga": 7, "In": 9, "O": 57, "W": 4, "Zn": 21}, "density_g_per_cm3": 6.095, "youngs_modulus_gpa": 89.557, "mean_coordination": 4.61, "mean_bond_length_angstrom": 1.993, "formation_energy_ev_per_atom": -1.816, "bulk_modulus_gpa": 82.874, "shear_modulus_gpa": 33.926, "failures": [], "structure_from_the_learned_potential": {"cubic_cell_side_angstrom": 10.778, "positions_angstrom": {"Ga": [[10.359, 9.004, 9.534], [6.619, 5.043, 8.483], [0.388, 0.959, 7.731], [8.04, 10.449, 4.425], [1.315, 9.445, 1.614], [8.746, 0.951, 10.501], [6.208, 0.95, 9.374]], "In": [[6.194, 6.271, 5.366], [3.493, 1.959, 8.354], [0.683, 10.129, 4.615], [1.267, 2.773, 5.105], [5.949, 10.497, 1.753], [5.447, 9.659, 6.883], [0.666, 3.323, 10.398], [4.298, 4.611, 10.638], [1.27, 7.17, 6.794]], "O": [[3.537, 6.556, 10.404], [1.998, 8.924, 5.878], [1.54, 2.224, 1.058], [2.358, 1.24, 3.983], [9.504, 9.433, 4.883], [3.758, 4.224, 1.85], [6.677, 9.932, 8.681], [4.397, 1.036, 10.093], [0.084, 2.651, 8.456], [6.098, 3.916, 9.943], [9.587, 7.377, 2.603], [2.981, 6.003, 7.344], [4.767, 9.948, 3.629], [0.196, 5.574, 7.687], [7.608, 9.837, 2.77], [4.023, 9.008, 8.37], [2.02, 0.528, 8.413], [8.202, 1.443, 3.87], [8.027, 2.717, 6.197], [0.006, 6.765, 5.19], [8.101, 6.532, 6.065], [5.91, 5.971, 1.247], [6.985, 0.92, 0.329], [1.156, 8.233, 8.681], [10.086, 10.31, 8.132], [8.095, 1.481, 8.819], [8.594, 5.228, 1.163], [10.506, 2.741, 3.53], [1.79, 8.768, 3.306], [3.989, 0.076, 5.856], [0.514, 8.158, 0.494], [5.329, 9.031, 0.423], [10.211, 3.7, 5.783], [9.025, 7.781, 9.195], [1.57, 5.899, 2.324], [7.112, 7.02, 3.537], [9.495, 2.509, 0.431], [8.394, 4.58, 8.844], [4.577, 5.236, 4.469], [0.38, 1.016, 5.883], [4.577, 1.247, 2.319], [9.605, 10.175, 0.062], [2.201, 4.516, 4.418], [0.345, 5.409, 10.432], [8.026, 4.302, 3.807], [6.079, 6.744, 8.836], [0.019, 10.525, 2.499], [2.65, 10.178, 0.711], [5.436, 1.561, 7.762], [2.758, 3.659, 9.507], [5.112, 2.251, 4.763], [5.796, 4.586, 6.872], [7.159, 10.495, 6.013], [4.963, 7.9, 5.815], [3.844, 7.072, 2.886], [7.708, 7.944, 0.789], [2.662, 3.141, 6.735]], "W": [[4.129, 0.872, 4.191], [8.899, 2.984, 4.516], [7.495, 6.54, 1.831], [3.18, 5.336, 3.109]], "Zn": [[8.957, 7.599, 4.653], [7.982, 3.768, 10.734], [1.72, 4.436, 7.944], [6.135, 2.627, 6.355], [9.219, 9.285, 1.82], [3.181, 1.287, 0.946], [7.123, 8.235, 9.6], [8.275, 10.553, 7.587], [4.476, 7.523, 1.108], [9.708, 6.037, 9.095], [4.227, 7.065, 8.404], [10.519, 6.305, 1.244], [3.925, 9.842, 10.098], [10.775, 1.612, 1.997], [9.024, 2.988, 7.854], [1.68, 6.983, 10.158], [2.349, 9.618, 7.638], [0.691, 7.185, 3.505], [9.651, 5.469, 6.221], [3.85, 4.62, 6.175], [3.637, 8.499, 4.439]]}}, "structure_relaxed_by_dft": {"cubic_cell_side_angstrom": 10.736, "positions_angstrom": {"Ga": [[10.324, 8.953, 9.502], [6.593, 5.012, 8.454], [0.388, 0.966, 7.696], [8.004, 10.452, 4.393], [1.324, 9.386, 1.623], [8.733, 0.935, 10.442], [6.198, 0.965, 9.33]], "In": [[6.156, 6.242, 5.356], [3.48, 1.959, 8.318], [0.68, 10.087, 4.61], [1.249, 2.783, 5.05], [5.937, 10.453, 1.74], [5.421, 9.651, 6.85], [0.683, 3.306, 10.362], [4.309, 4.588, 10.603], [1.251, 7.146, 6.78]], "O": [[3.545, 6.525, 10.366], [1.975, 8.897, 5.872], [1.542, 2.198, 1.062], [2.314, 1.224, 3.937], [9.45, 9.434, 4.905], [3.724, 4.157, 1.835], [6.666, 9.898, 8.638], [4.387, 1.03, 10.053], [0.101, 2.672, 8.408], [6.08, 3.84, 9.896], [9.542, 7.292, 2.618], [2.954, 5.974, 7.294], [4.764, 9.914, 3.613], [0.176, 5.559, 7.666], [7.599, 9.808, 2.747], [4.017, 8.977, 8.331], [2.006, 0.532, 8.423], [8.113, 1.503, 3.822], [7.992, 2.798, 6.128], [10.705, 6.774, 5.196], [8.033, 6.526, 6.11], [5.904, 5.878, 1.292], [6.977, 0.93, 0.331], [1.166, 8.201, 8.658], [10.053, 10.264, 8.099], [8.082, 1.487, 8.759], [8.615, 5.166, 1.142], [10.439, 2.783, 3.466], [1.784, 8.707, 3.317], [3.953, 0.083, 5.825], [0.52, 8.1, 0.506], [5.376, 8.982, 0.379], [10.165, 3.725, 5.7], [8.962, 7.758, 9.171], [1.55, 5.831, 2.309], [7.085, 7.028, 3.566], [9.492, 2.486, 0.421], [8.367, 4.555, 8.814], [4.592, 5.185, 4.417], [0.353, 1.036, 5.847], [4.589, 1.257, 2.312], [9.592, 10.125, 0.076], [2.198, 4.554, 4.449], [0.378, 5.377, 10.372], [7.955, 4.384, 3.715], [6.039, 6.699, 8.857], [0.017, 10.468, 2.511], [2.697, 10.115, 0.76], [5.412, 1.547, 7.713], [2.758, 3.648, 9.468], [5.036, 2.292, 4.741], [5.747, 4.57, 6.848], [7.107, 10.532, 5.976], [4.932, 7.873, 5.818], [3.833, 7.039, 2.859], [7.691, 7.844, 0.835], [2.631, 3.104, 6.7]], "W": [[4.095, 0.886, 4.157], [8.832, 3.048, 4.433], [7.5, 6.439, 1.889], [3.186, 5.309, 3.085]], "Zn": [[8.886, 7.597, 4.673], [7.949, 3.717, 10.692], [1.689, 4.406, 7.902], [6.108, 2.608, 6.309], [9.186, 9.202, 1.808], [3.189, 1.296, 0.941], [7.049, 8.217, 9.632], [8.253, 10.499, 7.535], [4.514, 7.48, 1.083], [9.651, 6.016, 9.091], [4.217, 7.033, 8.324], [10.493, 6.227, 1.246], [3.912, 9.787, 10.059], [10.714, 1.584, 1.975], [9.0, 2.994, 7.793], [1.697, 6.935, 10.113], [2.345, 9.596, 7.617], [0.682, 7.107, 3.509], [9.58, 5.462, 6.221], [3.809, 4.582, 6.12], [3.619, 8.47, 4.42]]}}, "run_times": ["melt and quench on the learned potential PET-MAD-S 1.6 (with VASP's single points, to correct its pressure), 6 runs (98 to 101 atoms): 3,980 to 6,077 s each on 16 vCPUs (AMD EPYC).", "r²SCAN+rVV10 relaxation in VASP, 6 runs (98 to 101 atoms): 3,671 to 8,517 s each on 16 vCPUs (AMD EPYC, Intel Xeon).", "r²SCAN response to a field in VASP, 4 runs (98 to 99 atoms): 1,622 to 3,641 s each on 16 vCPUs (AMD EPYC, Intel Xeon).", "r²SCAN+rVV10 force constants in VASP, 4 runs (98 to 99 atoms): 1,470 to 6,414 s each on 16 vCPUs (AMD EPYC, Intel Xeon).", "r²SCAN+rVV10 elastic constants in VASP, with no result: 3,694 s on 16 vCPUs (AMD EPYC).", "HSE06 levels in VASP, 4 runs (98 to 99 atoms): 228 to 668 s each on 16 vCPUs (AMD EPYC, Intel Xeon).", "r²SCAN optical spectrum in VASP, 4 runs (98 to 99 atoms): 2,335 to 2,383 s each on 16 vCPUs (AMD EPYC).", "r²SCAN+rVV10 elastic constants in VASP, 5 runs (98 to 101 atoms): 3,247 to 5,255 s each on 16 vCPUs (AMD EPYC, Intel Xeon)."]}